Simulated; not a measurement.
{"formula": "C6H6ClNO2S", "space_group": "Cc", "property": "electric field gradients and quadrupole couplings", "method": {"name": "r²SCAN+rVV10", "program": "dft", "known_error": "In our tests on 74 crystals, 83 quadrupole couplings of various elements lay typically 10% from the measured ones, and within 25% four times in five, though small ones can be far off."}, "notes": ["The gradients are for atoms at rest. Vzz is the tensor's principal value of largest size. A coupling is the size of eQVzz/h, for the isotope's tabulated quadrupole moment Q (Stone, IAEA, INDC(NDS)-0833, 2021). A site's number counts its element's sites in the structure's order.", "Our tests had no ²H, and no ¹⁴N in a molecule. Where water or a CH₃, NH₃ or NH₄ group turns, a measured coupling is an average, and can be far smaller.", "The remaining notes are on the crystal's structure and ground state.", "In a crystal of molecules, the gap in r²SCAN+rVV10 was typically 35 to 45% narrower than by G₀W₀ in our tests."], "values": {"sites": {"C1": {"Vzz_1e21_V_per_m2": 3.19, "asymmetry": 0.35}, "C2": {"Vzz_1e21_V_per_m2": 3.06, "asymmetry": 0.06}, "C3": {"Vzz_1e21_V_per_m2": -1.72, "asymmetry": 0.24}, "C4": {"Vzz_1e21_V_per_m2": 3.41, "asymmetry": 0.11}, "C5": {"Vzz_1e21_V_per_m2": -3.22, "asymmetry": 0.71}, "C6": {"Vzz_1e21_V_per_m2": 2.63, "asymmetry": 0.34}, "H1": {"Vzz_1e21_V_per_m2": 3.23, "asymmetry": 0.17, "isotope": "2H", "quadrupole_coupling_size_MHz": 0.223, "highest_NQR_line_MHz": 0.177}, "H2": {"Vzz_1e21_V_per_m2": 2.85, "asymmetry": 0.04, "isotope": "2H", "quadrupole_coupling_size_MHz": 0.197, "highest_NQR_line_MHz": 0.15}, "H3": {"Vzz_1e21_V_per_m2": 3.26, "asymmetry": 0.16, "isotope": "2H", "quadrupole_coupling_size_MHz": 0.225, "highest_NQR_line_MHz": 0.178}, "H4": {"Vzz_1e21_V_per_m2": 2.87, "asymmetry": 0.05, "isotope": "2H", "quadrupole_coupling_size_MHz": 0.198, "highest_NQR_line_MHz": 0.151}, "H5": {"Vzz_1e21_V_per_m2": 2.85, "asymmetry": 0.06, "isotope": "2H", "quadrupole_coupling_size_MHz": 0.197, "highest_NQR_line_MHz": 0.151}, "H6": {"Vzz_1e21_V_per_m2": 2.84, "asymmetry": 0.06, "isotope": "2H", "quadrupole_coupling_size_MHz": 0.196, "highest_NQR_line_MHz": 0.15}, "O1": {"Vzz_1e21_V_per_m2": 12.1, "asymmetry": 0.19, "isotope": "17O", "quadrupole_coupling_size_MHz": 7.48, "highest_NQR_line_MHz": 2.23}, "O2": {"Vzz_1e21_V_per_m2": 12.1, "asymmetry": 0.16, "isotope": "17O", "quadrupole_coupling_size_MHz": 7.49, "highest_NQR_line_MHz": 2.23}, "N": {"Vzz_1e21_V_per_m2": -8.59, "asymmetry": 0.48, "isotope": "14N", "quadrupole_coupling_size_MHz": 4.24, "highest_NQR_line_MHz": 3.69}, "S": {"Vzz_1e21_V_per_m2": 2.35, "asymmetry": 0.05, "isotope": "33S", "quadrupole_coupling_size_MHz": 3.94, "highest_NQR_line_MHz": 1.97}, "Cl": {"Vzz_1e21_V_per_m2": 35.5, "asymmetry": 0.11, "Vzz_axis": "towards a neighbouring C", "isotope": "35Cl", "quadrupole_coupling_size_MHz": 70.2, "highest_NQR_line_MHz": 35.2}}}, "structure": {"cell": {"a": 7.021, "b": 14.392, "c": 7.429, "beta": 92.93}, "sites": [["C", "4a", 0, 0.0423, 0], ["C", "4a", -0.0002, 0.0539, 0.4891], ["C", "4a", 0.1602, 0.0927, 0.9555], ["C", "4a", 0.1605, 0.1001, 0.4338], ["C", "4a", 0.3217, 0.0456, 0.9015], ["C", "4a", 0.322, 0.0506, 0.3905], ["H", "4a", 0.0589, 0.2596, 0.7018], ["H", "4a", 0.1628, 0.1751, 0.4228], ["H", "4a", 0.3032, 0.2556, 0.73], ["H", "4a", 0.3768, 0.4208, 0.5441], ["H", "4a", 0.3749, 0.4073, 0.024], ["H", "4a", 0.4479, 0.0864, 0.3484], ["O", "4a", 0.3077, 0.2436, 0.0988], ["O", "4a", 0.4592, 0.2637, 0.5275], ["N", "4a", 0.1762, 0.2652, 0.788], ["S", "4a", 0.1503, 0.2152, 0.9789], ["Cl", "4a", 0.0253, 0.3948, 0.3463]], "relaxed_in": "r²SCAN+rVV10", "starting_structure": "a measured one from the Crystallography Open Database"}, "ground_state": {"method": "r²SCAN+rVV10", "program": "dft", "energy_above_hull_meV_per_atom": 291, "magnetic_order": "none"}, "notes_on_the_results": {"notes": ["Among the atoms of Cl, Vzz lies along 2 different directions.", "By Löwdin's projections, Cl's p orbital along the axis of Vzz holds 1.27 electrons, and the two across it 1.93 each on average. These counts move charge from anions to cations, so they compare only between sites with like neighbours, and to about 0.03 electron. In our tests such counts followed large changes of a gradient, but not always those of about 10%.", "The remaining notes are on the crystal's structure and ground state.", "Its volume ends 6% smaller than in the measured structure from which it began. The calculation leaves out thermal and zero-point expansion."]}, "run_times": {"this_property": ["r²SCAN+rVV10 single point with electric field gradients (34 atoms, 108 k-points): 14 s on 16 vCPUs (AMD EPYC).", "r²SCAN+rVV10 single point (34 atoms, 108 k-points): 31 s on 16 vCPUs (AMD EPYC).", "Together these used 12 vCPU-minutes."]}}